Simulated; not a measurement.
{"formula": "NaCrO(PO4)", "space_group": "C2/c", "property": "relaxed structure and formation energy", "method": {"name": "r²SCAN+U (U = 1 eV on Cr)", "program": "dft", "known_error": "On oxides and halides with a U in our tests, it missed measured formation enthalpies by 0.03 eV per atom and volumes by 1% on average. Its competing phases and elements may have used any of our builds. Put on one zero, their energies agreed within 0.13 meV per atom in nine of ten, but about one magnetic run in fifty ended in another state."}, "notes": ["A learned potential took the relaxation's first steps, and DFT finished it. No distortion of lower symmetry was looked for, except any that an order of spins or orbitals brings, so the crystal may be unstable against one.", "The hull is built from a list of measured and predicted phases of these elements, in the same method. Most of those were relaxed by a learned potential and then loosely by DFT, which in a few left the potential's cell as it was.", "The energies of the metals with a U, and of O₂, F₂ and Cl₂, each have a shift that is fitted to measured formation enthalpies.", "A label such as O1 counts that element's sites, in the structure's order.", "The formation energy is relative to bcc Na, Cr's fitted energy, black P (measured enthalpies usually start from red P or else from white P, which lies higher) and O₂'s fitted energy.", "Our list of phases has no other structure of this formula, so none was compared.", "r²SCAN+U can choose the wrong magnetic order, or give one to a crystal that really has none."], "caution": "Some of these results are doubtful; see the notes after them.", "structure": {"cell": {"a": 6.493, "b": 8.414, "c": 6.84, "beta": 114.57}, "sites": [["Na", "4e", 0, 0.33, 0.25], ["Cr", "4a", 0, 0, 0], ["P", "4e", 0, 0.6812, 0.25], ["O", "4e", 0, 0.0588, 0.25], ["O", "8f", 0.0995, 0.2153, 0.6231], ["O", "8f", 0.1836, 0.4291, 0.9067]], "relaxed_in": "r²SCAN+U (U = 1 eV on Cr)", "before_relaxation": {"source": "a calculated one from the Alexandria database", "space_group": "C2/c", "cell": {"a": 6.614, "b": 8.536, "c": 6.985, "beta": 114.78}, "sites": [["Na", "4e", 0, 0.3305, 0.25], ["Cr", "4a", 0, 0, 0], ["P", "4e", 0, 0.6811, 0.25], ["O", "4e", 0, 0.059, 0.25], ["O", "8f", 0.0976, 0.2161, 0.6237], ["O", "8f", 0.1829, 0.429, 0.9034]]}}, "values": {"formation_energy_eV_per_atom": -2.367, "energy_above_hull_meV_per_atom": 7, "band_gap_eV": 0.0, "states_at_fermi_level_per_eV_per_atom": 0.04, "unenhanced_sommerfeld_coefficient_mJ_per_K2_per_mol_of_atoms": 0.1, "density_g_per_cm3": 3.63, "volume_Å3_per_atom": 10.62, "magnetic_order": "ferromagnetic", "kind_of_order_is_decided_in_this_method": false, "net_moment_μB_per_formula_unit": 2.0, "dimensions_of_bonding": 3, "is_polar": false, "nearest_neighbours_Å": {"P–O": 1.54, "Cr–O": 1.78, "Na–O": 2.28}, "neighbours": {"Na": "9 O (7 at 2.28 to 2.55 and 2 at 3.16 Å) [2 more O at 3.46 Å]", "Cr": "6 O (2 at 1.78, 2 at 1.97 and 2 at 1.99 Å) [CrO₆ octahedron, uneven bonds]", "P": "4 O (2 at 1.54 and 2 at 1.55 Å)", "O1": "2 Cr at 1.78 Å (148° apart) and 1 Na at 2.28 Å", "O2": "1 P at 1.55 Å, 1 Cr at 1.99 Å (P–O–Cr 128°) and 2 Na at 2.40 and 2.55 Å", "O3": "1 P at 1.54 Å, 1 Cr at 1.97 Å (P–O–Cr 144°) and 2 Na at 2.37 and 3.16 Å"}, "shortest_distances_of_other_pairs_Å": {"Na–P": 2.95, "Na–Cr": 3.26, "Cr–Cr": 3.42, "Na–Na": 3.85}, "lowest_mixture_of_other_formulas": [{"formula": "NaCrP2O7", "space_group": "P2_1/c", "share_of_atoms": 0.458, "formation_energy_eV_per_atom": -2.527, "structure_is_from": "the Materials Project"}, {"formula": "Na3Cr2(PO4)3", "space_group": "C2/c", "share_of_atoms": 0.278, "formation_energy_eV_per_atom": -2.524, "structure_is_by_analogy": true}, {"formula": "Na9Cr7O24", "space_group": "R-3c", "share_of_atoms": 0.139, "formation_energy_eV_per_atom": -1.979, "structure_is_by_analogy": true}, {"formula": "NaCr3O8", "space_group": "C2/m", "share_of_atoms": 0.125, "formation_energy_eV_per_atom": -1.916, "structure_is_from": "the Materials Project"}], "energy_above_that_mixture_meV_per_atom": 7}, "notes_on_the_results": {"notes": ["The states at the Fermi level are averaged over about 0.1 eV. Its bands overlap so little that this average may be what gives it most of them, so they and the Sommerfeld coefficient are only rough.", "Through its 9 O, Na shares edges with 4 Na, 4 Cr and 3 P, and corners with 2 Cr and 2 P. Through its 6 O, Cr shares edges with 4 Na, and corners with 2 Na, 2 Cr (Cr–O–Cr 148°) and 4 P. Through its 4 O, P shares edges with 3 Na, and corners with 2 Na and 4 Cr.", "The magnetic order is undecided, since the lowest states are too close to rank with confidence.", "Occupations of the d shells' natural orbitals, out of 1 for each spin, with U = 1 eV on Cr: Cr, majority 0.98, 0.81, 0.71, 0.38, 0.32 and minority 0.32, 0.26, 0.16, 0.15, 0.11.", "The electrons with a U may settle in several states, and this is the lowest that a search found in this cell.", "Any gap is under 0.05 eV, as the valence and conduction bands touch or nearly do. They are at most 0.03 eV apart.", "The crystal comes out as a metal with its U, which suits insulators: a U favours moments, and an order of charges or orbitals that would open a gap can be missed."]}, "run_times": {"relaxation_and_ground_state": ["The learned potential PET-OMat, first guess at the structure, which DFT may not use (16 atoms): 7 s on 4 vCPUs (Intel Xeon).", "r²SCAN+U single point, 13 runs (16 atoms): from 12 s (36 k-points, spin-polarised, light settings) to 34 s (63 k-points, spin-polarised) on 4 vCPUs (Intel Xeon), summing to 4.5 min.", "r²SCAN+U single point, 26 runs (spin-polarised): from 5 s (16 atoms, 96 k-points, light settings) to 4.0 min (64 atoms, 192 k-points) on 16 vCPUs, summing to 18 min.", "r²SCAN+U search for the lowest filling of the orbitals, 2 runs (16 atoms, 18 k-points, spin-polarised, light settings): 19 to 63 s each on 4 vCPUs (Intel Xeon).", "r²SCAN+U relaxation, 3 runs (spin-polarised): from 22 s (16 atoms, 245 k-points, 7 steps) to 2.8 min (64 atoms, 36 k-points, 13 steps) on 16 vCPUs, summing to 4.5 min.", "r²SCAN+U single point with band energies, 5 runs (16 atoms, 768 k-points, spin-polarised): from 39 s (bands at 7 k-points) to 88 s (bands at 378 k-points) on 16 vCPUs (Intel Xeon), summing to 4.6 min.", "Together these used 7.7 vCPU-hours."]}}